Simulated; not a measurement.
{"conductor": "W (bcc)", "boundary": "Σ33 (554)[1-10] symmetric tilt boundary", "disorientation_deg": 59.0, "series": ["The resistance of grain boundaries in W (bcc): symmetric tilt about [1-10]", "The resistance of the Σ33 (554)[1-10] symmetric tilt boundary in cubic conductors"], "method": "Landauer transmission at zero bias between two semi-infinite perfect crystals, from plane-wave PAW DFT in our DFT code, in r²SCAN, PBEsol, LAK (the meta-GGA of Lebeda, Aschebrock and Kümmel) and PBEsol+SOC (with spin–orbit coupling), all on one structure. The junction's potential comes from a slab of 125 atoms, with about 15 Å or more of each crystal, k-points that span 38 Å or more, a Gaussian smearing of 0.1 eV and no search for lower electronic states. Each crystal's potential comes from a bulk run of its own. The plane waves fade out smoothly around 330 eV in r²SCAN, 330 eV in PBEsol, 570 eV in LAK and 330 eV in PBEsol+SOC. The conductance per area, G, is averaged over the electrons' energies at 300 K, with the atoms at rest, and is summed over 465 inequivalent k-points in r²SCAN, which the program refined. With G₁ and G₂ the perfect crystals' ballistic conductances, the specific resistance is 1/G − (1/G₁ + 1/G₂)/2, a formula that takes the arriving electrons' directions to be randomised. 1 fΩ m² is 10⁻¹⁵ Ω m². In r²SCAN, PBEsol, LAK and PBEsol+SOC we left out the program's second self-consistent run, at 300 K and on refined k-points.", "structure_found_by": "The clean boundary is flat, ordered and at 0 K. 5,479 trials on interatomic potentials, ranked by the learned potential PET-MAD, proposed its forms. r²SCAN relaxed the best in a periodic bicrystal, whose boundaries are about 13 Å apart, and this is the lowest that ended soundly, or the simplest that ties with it. It was then set between two perfect crystals at r²SCAN's lattice, which were held at the offset of that bicrystal's grains, and r²SCAN relaxed the 19 Å between them again, in a slab with about 7 Å or more of each.", "tests": "On 15 ordered grain boundaries in 11 conductors, 25 Å of each crystal in the slab changed the resistance by at most 0.5%. Relaxing a region about 10 Å thicker around each of those boundaries changed its resistance by at most 2%. As a second code, SIESTA with TBtrans repeated 200 of our smaller ordered boundaries in PBEsol, on the same structures and by the same formula. Of those, 95 had a guest, and 183 were drawn at random. It gave no result on 2 more. Our DFT code's whole resistance differed from SIESTA's by a median 1.3%, and by at most 20%.", "lab_check": "This method missed its lab check. As a share of what measured polycrystals show for each boundary crossed, which is itself uncertain by up to twofold, the median resistance of clean coincidence boundaries was about 90% in Al, 20% in Cu and 20% in Ni. Against less certain measurements it was about 50% in Au and 80% in Mo. Aluminium's coherent twin resisted 9 times as much as in its one measurement, in each of two programs. Earlier studies by this method missed too, as real boundaries in bulk metals resisted more than the calculated ones.", "doubts": ["Some of these results are doubtful; see the notes after them."], "results": {"r²SCAN": {"specific_resistance_fOhm_m2": 1.6, "conductance_per_fOhm_m2": 0.3583, "perfect_crystal's_ballistic_conductance_per_fOhm_m2": 0.842, "percent_of_channels_reflected": 57.5, "program's_estimate_of_the_k_sum's_error_in_the_conductance_percent": 0.9}, "PBEsol": {"specific_resistance_fOhm_m2": 1.44, "conductance_per_fOhm_m2": 0.3974, "perfect_crystal's_ballistic_conductance_per_fOhm_m2": 0.927, "percent_of_channels_reflected": 57.2, "program's_estimate_of_the_k_sum's_error_in_the_conductance_percent": 0.8}, "LAK": {"specific_resistance_fOhm_m2": 1.98, "conductance_per_fOhm_m2": 0.2997, "perfect_crystal's_ballistic_conductance_per_fOhm_m2": 0.736, "percent_of_channels_reflected": 59.3, "program's_estimate_of_the_k_sum's_error_in_the_conductance_percent": 0.8}, "PBEsol+SOC": {"specific_resistance_fOhm_m2": 1.62, "conductance_per_fOhm_m2": 0.3461, "perfect_crystal's_ballistic_conductance_per_fOhm_m2": 0.79, "percent_of_channels_reflected": 56.2, "program's_estimate_of_the_k_sum's_error_in_the_conductance_percent": 0.9}}, "range_across_methods_as_percent_of_their_mean": 32.5, "resistivity_that_one_such_boundary_across_a_line_every_10_nm_would_add_uOhm_cm": {"r²SCAN": 16.0, "PBEsol": 14.4, "LAK": 19.8, "PBEsol+SOC": 16.2}, "copper_calculated_likewise": {"boundary": "Σ5 (210)[001] symmetric tilt boundary", "specific_resistance_fOhm_m2": {"r²SCAN": 0.142, "PBEsol": 0.14, "LAK": 0.146}, "this_boundary's_over_that": {"r²SCAN": 11, "PBEsol": 10, "LAK": 14}}, "the_boundary": {"about": "In r²SCAN, for the clean boundary in the periodic bicrystal. A bond joins atoms within 3.83 Å. An atom is disturbed if its neighbours lie, as a root mean square, over a tenth of the shortest bond from their places in either grain.", "lattice_constants_A": [3.169, 3.169, 3.169], "energy_J_m2": 2.772, "excess_volume_A3_per_A2": 0.32, "repeat's_area_A2": 40.8, "the_boundary's_plane_is": "no mirror or glide plane", "disturbed_atoms_per_nm2": 27.0, "net_bonds_missing_per_nm2": 14.7, "shortest_distances_A": {"bicrystal": {"W–W": 2.42}, "bulk": {"W–W": 2.74}}}, "its_electrons": {"method": "r²SCAN", "percent_reflected_at_0.15_eV_below_the_Fermi_level_at_it_and_0.15_eV_above": [55, 57, 61], "least_and_most_Bader_charge_e": {"between_the_crystals": {"W": [-0.24, 0.19]}, "in_the_lower_crystal": {"W": 0.01}}}, "structure": {"repeat_in_the_plane_A": [[4.4816, 0.0, 0.0], [-2.2408, 9.1022, 0.0]], "lower_crystal": {"fills_the_heights_below_A": 3.393, "vectors_A": [[-4.4816, 0.0, 0.0], [-2.2408, -9.1022, 0.0], [2.2408, 3.8616, 0.3901]], "atoms_A": [["W", 1.12, 5.995, 6.709]]}, "atoms_between_A": [["W", 3.361, 2.404, 3.592], ["W", 1.12, 6.269, 3.98], ["W", 1.12, 1.029, 4.366], ["W", -1.12, 4.894, 4.759], ["W", 1.12, 8.75, 5.15], ["W", 1.12, 3.516, 5.531], ["W", -1.12, 7.378, 5.93], ["W", 3.361, 2.131, 6.299], ["W", 1.12, 5.997, 6.717], ["W", 1.12, 0.749, 7.098], ["W", -1.12, 4.621, 7.48], ["W", 1.12, 8.466, 7.895], ["W", 1.12, 3.245, 8.265], ["W", -1.12, 7.095, 8.675], ["W", 3.361, 1.847, 8.99], ["W", 1.12, 5.726, 9.465], ["W", 1.12, 0.462, 9.852], ["W", 3.361, 4.354, 10.201], ["W", 1.12, 8.167, 10.65], ["W", 1.12, 2.98, 10.978], ["W", -1.12, 6.796, 11.402], ["W", 3.361, 1.589, 11.543], ["W", 1.12, 5.442, 12.336], ["W", 1.12, 0.043, 12.742], ["W", 3.361, 3.985, 12.786], ["W", 3.361, 1.192, 13.932], ["W", -1.12, 6.497, 14.062], ["W", 1.12, 2.642, 14.325], ["W", 1.12, 7.758, 14.758], ["W", 3.361, 3.945, 15.328], ["W", 1.12, 0.07, 15.607], ["W", 1.12, 5.34, 15.957], ["W", 3.361, 1.452, 16.45], ["W", -1.12, 6.702, 16.756], ["W", 1.12, 2.848, 17.173], ["W", 1.12, 8.063, 17.544], ["W", 3.361, 4.217, 17.962], ["W", 1.12, 0.349, 18.334], ["W", 1.12, 5.602, 18.719], ["W", 3.361, 1.725, 19.139], ["W", -1.12, 6.974, 19.503], ["W", 1.12, 3.113, 19.901], ["W", 1.12, 8.347, 20.295], ["W", 3.361, 4.49, 20.686], ["W", 1.12, 0.626, 21.071], ["W", 1.12, 5.867, 21.459], ["W", 3.361, 2.005, 21.85], ["W", -1.12, 7.243, 22.238], ["W", 1.12, 3.381, 22.631]], "upper_crystal": {"fills_the_heights_above_A": 22.825, "vectors_A": [[4.4816, 0.0, 0.0], [2.2408, 9.1022, 0.0], [-2.2408, -3.8616, 0.3901]], "atoms_A": [["W", 1.12, 3.108, 19.899]]}}, "notes_on_the_results": {"doubts": ["In the transmission's longer slab r²SCAN leaves a force of 0.11 eV/Å on a relaxed atom."]}, "run_times": ["r²SCAN relaxation between two leads, in our DFT code (85 atoms): 15 s on one H100.", "r²SCAN transmission in our DFT code (125 atoms): 126 s on one H100.", "PBEsol transmission in our DFT code (125 atoms): 1,590 s on 32 vCPUs (AMD EPYC).", "LAK transmission in our DFT code (125 atoms): 137 s on one H100.", "PBEsol+SOC transmission in our DFT code (125 atoms): 435 s on one H100."]}